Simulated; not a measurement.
{"formula": "LiYF4", "space_group": "I4_1/a", "property": "the electronic and static permittivities, Born charges and optical vibrations at Γ", "method": {"name": "the dielectric response, starting from the crystal as relaxed in r²SCAN+D4", "program": "our DFT code", "run_in": "r²SCAN+D4", "as_run": ["Our DFT code calculated the response to a field by perturbation theory in r²SCAN, and the vibrations at Γ from displacements in r²SCAN+D4, for the relaxed crystal."], "by_quantity": ["birefringence: r²SCAN, of the electrons alone, at long wavelengths; in size", "electronic permittivity: r²SCAN", "refractive index: r²SCAN, of the electrons alone, at long wavelengths"], "in_general": "Perturbation theory gives the electronic permittivity and, except in most magnets, the Born charges. Where it can't take the ground state's functional, another stands in. Harmonic vibrations give the ions' part. Against measurements, r²SCAN's electronic permittivity was typically 5% off (HSE06's 2%), at worst 31% high or 66% low, and the top frequency 3%. Across 120 crystals, r²SCAN's static permittivity was typically 4% off below 20, and 21% above. Our DFT code gives the electrons' response and force constants. A repeat uses VASP. Our own scripts take slopes where runs give only forces or Berry phases, impose symmetry and sum rules, find the modes, and apply Gonze and Lee's formulas."}, "notes": ["Our DFT code calculated the response to a field by perturbation theory in r²SCAN, and the vibrations at Γ from displacements in r²SCAN+D4, for the relaxed crystal."], "values": {"electronic_permittivity": "2.25 (in r²SCAN)", "static_permittivity": 7.7, "refractive_index": "1.5 (in r²SCAN)", "birefringence": "0.03 (in r²SCAN)", "lowest_optical_vibration_at_Γ_in_cm⁻¹": 141, "highest_vibration_at_Γ_without_the_longitudinal_shift_in_cm⁻¹": 481, "highest_vibration_at_Γ_with_the_longitudinal_shift_in_cm⁻¹": 592}, "structure": {"origin_choice": 2, "cell": {"a": 5.146, "c": 10.715}, "sites": [["Li", "4a", 0, 0.25, 0.125], ["Y", "4b", 0, 0.25, 0.625], ["F", "16f", 0.1636, 0.0299, 0.794]], "relaxed_in": "r²SCAN+D4", "starting_structure": "a measured one from the Crystallography Open Database"}, "notes_on_the_results": {"notes": ["Electronic permittivity ε∞, with the ions held: 2.22 in the plane of a and b and 2.31 along c, with a mean of 2.25. Well below the gap and above the vibrations, the mean gives a refractive index of 1.500, and the birefringence is 0.030, with the higher index for a field along c.", "Born charges in e, as means over directions: Li +1.10, Y +3.56, F −1.16 (principal values −1.57, −1.16 and −0.75).", "Static permittivity, with the ions free and the cell held: 7.67 in the plane of a and b and 7.74 along c, with a mean of 7.70. Of the 5.45 that the ions add to the mean, 1.75 comes from the vibration at 141 cm⁻¹ (kinetic energy 89% F), 0.72 from that at 330 cm⁻¹ (77% F and 22% Y) and 0.70 from that at 202 cm⁻¹ (83% F and 11% Li). The polar vibrations' mean frequency, weighted by what each adds and taken over inverse squares, is 202 cm⁻¹.", "Optical vibrations at Γ, without the longitudinal shift, run from 141 to 481 cm⁻¹, and number 33. The lowest one's kinetic energy is 89% F, and the highest one's 68% Li and 32% F. With the field that a long polar wave brings, the highest frequency in any direction is 592 cm⁻¹, and that vibration's kinetic energy is 56% Li and 36% F."]}, "run_times": {"this_calculation": ["Our DFT code, r²SCAN+D4 finite-difference Γ-point phonons with their ground state (12 atoms, 75 k-points): 2.0 min on 16 vCPUs (Intel Xeon).", "Our DFT code, r²SCAN DFPT permittivity and Born charges with their ground state (12 atoms, 75 k-points): 53 s on 16 vCPUs (AMD EPYC).", "Together these used 46 vCPU-minutes."]}}